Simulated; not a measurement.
{"formula": "V6MoRh", "space_group": "Cmmm", "property": "optical response and colour of a metal", "method": {"name": "r²SCAN", "program": "dft", "known_error": "In our tests on 21 metals, its reflectance near 633 nm missed the measured one by 4 percentage points in the median, but by 19 to 28 in copper, TiN and AuAl₂, and in an earlier test by 38 in VN."}, "notes": ["The spectrum is that of independent particles, without local fields or spin–orbit coupling. The free electrons' damping isn't calculated, but taken as 0.1 eV. The transitions between bands are smeared by 0.1 eV, and their lifetimes, which would smooth peaks and dips, are left out.", "A reflectance is a flat surface's at normal incidence, and the colour is that of its mirror reflection in daylight. They and ε are means over polarisations. The film is free-standing and has that mean ε, and the sunlight is AM1.5G. The sphere is far smaller than the wavelength, and a value for a range is a mean over photon energy. The dip is the lowest clear local minimum from 390 to 750 nm, and its place is only rough.", "The lowest plasmon is taken as the first energy at which ε₁ rises through zero with an ε₂ under 2, or under 5 if that zero is sharp. The strongest peak of energy loss can lie far higher. Over 8 eV ε₁ often grazes zero, so the plasmon can be many eV wide, and another zero could have counted. Its energy hasn't been tested against measurement."], "values": {"unscreened_plasma_energy_of_free_electrons_eV": 5.15, "least_unscreened_plasma_energy_over_polarisations_eV": 4.91, "polarisation_of_plasmon_and_onset": "none, as they are those of the mean ε", "lowest_plasmon_eV": 10.66, "interband_onset_eV": null, "reflectance_percent": {"450 nm": 56, "550 nm": 59, "633 nm": 62, "650 nm": 63}, "permittivity_at_633_nm": {"ε1": -4.2, "ε2": 28}, "dip_in_reflectance": {"wavelength_nm": 450, "reflectance_percent": 56}, "interband_ε2": {"0.5 eV": 106, "0.75 eV": 73, "1 eV": 56, "1.25 eV": 50, "1.5 eV": 41, "2 eV": 28, "3 eV": 26, "5 eV": 11}, "plasmonic_quality_−ε1/ε2_at_633_nm": 0.15, "colour_CIELAB": {"L*": 82, "a*": 1, "b*": 2, "C*": 3}, "sunlight_absorbed_by_an_opaque_piece_percent": 33, "daylight_through_a_10_nm_film_percent": 16, "width_of_hyperbolic_range_eV": 0.0, "absorption_of_a_small_sphere_in_water_um2_per_um3": {"400 to 700 nm": 9.9, "700 to 1350 nm": 3.2}, "mean_interband_ε2_from_800_to_2500_nm": 62}, "structure": {"cell": {"a": 5.998, "b": 8.537, "c": 4.21}, "sites": [["V", "4e", 0.25, 0.25, 0], ["V", "4h", 0.2439, 0, 0.5], ["V", "4j", 0, 0.2508, 0.5], ["Mo", "2a", 0, 0, 0], ["Rh", "2b", 0.5, 0, 0]], "relaxed_in": "r²SCAN", "starting_structure": "a calculated one from the Alexandria database"}, "ground_state": {"method": "r²SCAN", "program": "dft", "energy_above_hull_meV_per_atom": 7, "magnetic_order": "none"}, "notes_on_the_results": {"notes": ["The free electrons' plasma energy is 5.15 eV (5.4 along a, 4.9 along b and 5.1 along c). The mean ε₁ first rises through zero at 2.68 eV, but with an ε₂ of 24 that is too damped to count as a plasmon. The lowest zero that is sharp, or has little loss, is the plasmon at 10.66 eV.", "The mean ε₂ of the transitions between bands is already over 1 at 0.3 eV, the lowest energy that is looked at, so no onset is given. A clear window, in which it stays under 1 just above the plasmon, is looked for only where the plasmon lies under 5 eV.", "At 633 nm, depending on the polarisation, it reflects 63% along a, 62% along b and 61% along c, a contrast of 3 points by the unrounded values.", "The absorption of a small sphere of it in water has no strong, clear peak between 0.5 and 5 eV, but rises to 38 μm² per μm³ by 5 eV. The sphere's plasmon needs ε₁ near −3.5 and a small ε₂.", "From 2.54 eV to 3.11 eV, ε₁ is negative for one polarisation and positive for another, and that is the widest of several such stretches. But to count as hyperbolic it has to be larger in size than ε₂ in both, and no such range is 0.05 eV wide. Within that stretch it comes nearest at 2.62 eV, where ε is 1.1 + 22i along a, −1.1 + 25i along b and −0.97 + 27i along c."]}, "run_times": {"this_property": ["r²SCAN single point with independent-particle optics (8 atoms, 576 k-points, 75 empty bands, k·p interpolation between the k-points): 28 min on 4 vCPUs (AMD EPYC)."]}}